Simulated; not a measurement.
{"formula": "CoGe2", "space_group": "Cmce", "property": "surface energy and work function", "of": {"face": "(1 1 0)", "termination": "Ge, with Co at 0.21 Å beneath it as cut"}, "method": {"name": "r²SCAN on a slab", "program": "dft", "known_error": "In our r²SCAN tests, work functions were 0.2 eV too low on average and up to 0.7 (37 faces of 16 crystals), and five elements' mean surface energies within 21% of measurement; compounds' are untested."}, "notes": ["The slab has no spin, so any moment that Co would take up at the face is left out.", "The surface stress is rough: in our test on one face of a metal, it went from 0.8 to 1.9 N/m with the mesh and the thickness.", "The cut breaks 23.5 Co–Ge (2.44 to 2.46 Å) and 11.7 Ge–Ge (2.79 to 2.80 Å) bonds per nm², for the two new faces together.", "The slab is bare and stoichiometric. A learned potential (PET-OMat) chose its cut and starting positions, from which r²SCAN relaxed it. A reconstruction may have been missed, and no other thickness was tried.", "The remaining notes are on the crystal's structure and ground state.", "r²SCAN puts the magnetic metals Cr, Fe and Co too low in energy beside many of their compounds, so one that has been made can seem unstable, most of all where that element is among its competing phases."], "structure": {"cell": {"a": 10.793, "b": 5.6, "c": 5.607}, "sites": [["Co", "8d", 0.117, 0, 0], ["Ge", "8e", 0.25, 0.2481, 0.25], ["Ge", "8f", 0, 0.1585, 0.3415]], "relaxed_in": "r²SCAN", "starting_structure": "a calculated one from the Materials Project", "slab": {"atoms": 36, "thickness_A": 14.9, "surface_cell": {"a": 5.61, "b": 6.08, "gamma": 90.0}}}, "values": {"surface_energy_J_per_m2": 1.34, "work_function_eV": 4.64, "tensile_surface_stress_averaged_over_directions_N_per_m": 0.9, "outer_atoms_move_out_from_slab_middle_A": {"Ge": -0.03}}, "ground_state": {"method": "r²SCAN", "program": "dft", "energy_above_hull_meV_per_atom": 60, "magnetic_order": "none"}, "run_times": {"this_property": ["The learned potential PET-OMat, first guess at the structure, which DFT may not use (12 atoms): 8 s on 4 vCPUs (AMD EPYC).", "The learned potential PET-OMat, screening and relaxations of candidate slabs, 4 runs (at most 112 atoms): from 48 s (1 face) to 3.1 min (14 faces) on 16 vCPUs (AMD EPYC), summing to 5.7 min.", "r²SCAN relaxation in a fixed cell, 4 runs (cell with vacuum): from 48 s (24 atoms, 49 k-points, 5 steps) to 77 s (24 atoms, 42 k-points, 6 steps) on 16 vCPUs (AMD EPYC), summing to 4.1 min.", "r²SCAN single point, 8 runs: from 17 s (12 atoms, 1,200 k-points) to 85 s (36 atoms, 90 k-points, cell with vacuum) on 16 vCPUs (AMD EPYC), summing to 6.6 min.", "Together these used 4.4 vCPU-hours.", "These runs were for 4 cuts of its faces together."]}}